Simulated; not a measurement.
{"formula": "YNi4Si", "space_group": "Cmmm", "property": "surface energy and work function", "of": {"face": "(1 1 0)", "terminations": ["Ni, with NiSi at 0.68 Å beneath it as cut", "YNi, with Ni at 1.46 Å beneath it as cut"]}, "method": {"name": "r²SCAN on a slab", "program": "dft", "known_error": "In our r²SCAN tests, work functions were 0.2 eV too low on average and up to 0.7 (37 faces of 16 crystals), and five elements' mean surface energies within 21% of measurement; compounds' are untested."}, "notes": ["The slab has no spin, so any moment that Ni would take up at the face is left out.", "The surface stress is rough: in our test on one face of a metal, it went from 0.8 to 1.9 N/m with the mesh and the thickness.", "The cut breaks 26.8 Y–Ni (2.78 to 3.09 Å), 21.4 Ni–Ni (2.44 to 2.92 Å), 10.7 Y–Si (3.18 Å) and 5.4 Ni–Si (2.39 Å) bonds per nm², for the two new faces together.", "The slab's two sides differ, so its energy and stress are their means, and any pair of numbers is in the order of the terminations.", "The slab is bare and stoichiometric. A learned potential (PET-OMat) chose its cut and starting positions, from which r²SCAN relaxed it, with its middle held. A reconstruction may have been missed, and no other thickness was tried."], "values": {"mean_surface_energy_J_per_m2": 1.97, "work_function_eV": [4.78, 3.48], "mean_tensile_surface_stress_averaged_over_directions_N_per_m": 1.7, "outer_atoms_move_out_from_slab_middle_A": [{"Ni": -0.17}, {"Y": -0.04, "Ni": -0.1}]}, "structure": {"cell": {"a": 5.029, "b": 8.121, "c": 3.909}, "sites": [["Y", "2a", 0, 0, 0], ["Ni", "4f", 0.25, 0.25, 0.5], ["Ni", "4i", 0, 0.3418, 0], ["Si", "2c", 0.5, 0, 0.5]], "relaxed_in": "r²SCAN", "starting_structure": "a calculated one from the Materials Project", "slab": {"atoms": 24, "thickness_A": 17.1, "surface_cell": {"a": 3.91, "b": 4.78, "gamma": 90.0}}}, "ground_state": {"method": "r²SCAN", "program": "dft", "energy_above_hull_meV_per_atom": 0, "magnetic_order": "none"}, "run_times": {"this_property": ["The learned potential PET-OMat, first guess at the structure, which DFT may not use (6 atoms): 10 s on 4 vCPUs (AMD EPYC).", "The learned potential PET-OMat, screening and relaxations of candidate slabs, 3 runs (at most 112 atoms): from 37 s (1 face) to 2.4 min (12 faces) on 16 vCPUs (AMD EPYC), summing to 4.1 min.", "r²SCAN relaxation in a fixed cell, 2 runs (24 atoms, 80 k-points, cell with vacuum, 4 steps): 42 to 53 s each on 16 vCPUs (AMD EPYC).", "r²SCAN single point, 4 runs: from 41 s (6 atoms, 2,688 k-points) to 5.0 min (24 atoms, 168 k-points, cell with vacuum) on 4 vCPUs (Intel Xeon), summing to 9.1 min.", "r²SCAN relaxation in a fixed cell (24 atoms, 64 k-points, cell with vacuum, 5 steps): 35 s on 16 vCPUs (Intel Xeon).", "r²SCAN single point (24 atoms, 144 k-points, cell with vacuum): 83 s on 16 vCPUs (Intel Xeon).", "r²SCAN single point (6 atoms, 2,448 k-points): 47 s on 4 vCPUs (Intel Xeon).", "Together these used 2.7 vCPU-hours.", "These runs were for 3 cuts of its faces together."]}}